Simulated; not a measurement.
{"formula": "MgGeP2", "space_group": "I-42d", "property": "self-trapping of a carrier as a small polaron", "of": {"carrier": "electron"}, "method": {"name": "r²SCAN supercell at one k-point, searched from several distortions in PBEsol, with the carrier's self-interaction avoided by taking its energy from an orbital of the distorted, neutral cell and its forces from a run with a twentieth of it", "program": "VASP 6.6.1, with our DFT code for the permittivities", "known_error": "In 34 cases in oxides and halides, of which only three were free holes, it agreed with measurement on whether a carrier traps itself."}, "notes": ["A starting distortion around a single atom was calculated for Ge, and for no other element.", "The remaining notes are on the crystal's structure and ground state.", "The gap in r²SCAN is typically 20 to 30% too narrow, by our tests."], "structure": {"cell": {"a": 5.765, "c": 10.616}, "sites": [["Mg", "4a", 0, 0, 0], ["Ge", "4b", 0, 0, 0.5], ["P", "8d", 0.2804, 0.25, 0.125]], "relaxed_in": "r²SCAN", "starting_structure": "a calculated one from the Materials Project"}, "values": {"trapping_energy_eV": 0.0}, "ground_state": {"method": "r²SCAN", "program": "our DFT code", "energy_above_hull_meV_per_atom": 4, "magnetic_order": "none"}, "notes_on_the_results": {"notes": ["The supercell has 48 atoms, and its images lie 10.5 Å apart. In that cell, at one mean-value k-point, away from Γ, VASP relaxed two starting distortions with PBEsol, in which none bound the electron, and then the likeliest of them with r²SCAN. In r²SCAN, at that k-point, the undistorted cell's lowest empty orbital is 49% on Ge and 47% on P, counting only what lies within spheres about the atoms, which would miss much of it if it is s-like.", "No self-trapped electron was found. From the likeliest starting structure it spread too far to count as localised in both functionals, even when the forces that it exerts on the atoms were artificially increased. So the trapping energy is given as 0. A large polaron, wider than the cell, isn't ruled out."]}, "run_times": {"this_property": ["Our DFT code, r²SCAN single point (8 atoms, 75 k-points): 6 s on 4 vCPUs (AMD EPYC).", "Our DFT code, r²SCAN DFPT Γ-point phonons, permittivity and Born charges with their ground state (8 atoms, 5×5×5 k-mesh, further k-points of its own for the field's response): 55 s on 4 vCPUs (AMD EPYC 9R45).", "pydefect, finite-size charge corrections: 2 s on 4 vCPUs (Intel Xeon)."]}}